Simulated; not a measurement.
{"formula": "Rb2Au3Tl", "space_group": "Pmma", "property": "band gap", "method": {"name": "HSE06, without phonons or spin–orbit coupling, but for the values that name the coupling", "program": "dft", "known_error": "In our tests HSE06 closed several narrow gaps, of up to 0.3 eV, and an optical one of 0.75 eV. A zero can also be false where the real crystal has a lower symmetry."}, "structure": {"cell": {"a": 5.719, "b": 6.833, "c": 9.123}, "sites": [["Rb", "2e", 0.25, 0, 0.3709], ["Rb", "2f", 0.25, 0.5, 0.1317], ["Au", "2a", 0, 0, 0], ["Au", "4k", 0.25, 0.2087, 0.7849], ["Tl", "2f", 0.25, 0.5, 0.5736]], "relaxed_in": "r²SCAN", "starting_structure": "a measured one from the Crystallography Open Database"}, "values": {"band_gap_eV": 0.0, "band_gap_with_spin_orbit_eV": 0.0}, "ground_state": {"method": "r²SCAN", "program": "dft", "energy_above_hull_meV_per_atom": 0, "band_gap_eV": 0.0, "band_gap_with_spin_orbit_eV": 0.0, "magnetic_order": "none"}, "notes_on_the_results": {"notes": ["The valence and conduction bands overlap, by at least 0.65 eV.", "When HSE06 is made self-consistent with spin–orbit coupling, any gap is still under 0.05 eV."]}, "run_times": {"this_property": ["HSE06 single point with band energies (12 atoms, 54 k-points, bands at 11 k-points): 6.1 min on 16 vCPUs (AMD EPYC).", "HSE06+SOC single point with band energies (12 atoms, 54 k-points, bands at 4 k-points): 2.5 h on 16 vCPUs (AMD EPYC).", "Together these used 41 vCPU-hours."]}}